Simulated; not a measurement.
{"material": "Ti₃AlC₂ on Si(111)", "family": "metallic compounds on silicon and germanium", "design": {"semiconductor": "Si", "face": "(111)", "contact": "Ti3AlC2"}, "name": "Ti₃AlC₂ on Si(111)", "semiconductor": "Si", "semiconductor_face": "(111)", "contact": "Ti3AlC2", "contact_structure": "MAX phase", "contact_space_group": "P6_3/mmc", "spin": "none, so any magnetic order is left out", "terminating_element": null, "segregated_element": null, "method": "Periodic cells of alternating semiconductor and contact, each with two interfaces and its own orientation of the contact, which takes the strain. The learned potential PET-MAD chose each cell's endings and arrangement. Our DFT code then relaxed all but the semiconductor's middle in r²SCAN (PAW, 480 eV). A barrier joins r²SCAN's Fermi level to the bulk's HSE06 band edges through the electrostatic potential in that middle, with spin–orbit coupling in the valence edge. It and the interface energy are means of the cell's two interfaces. The interface energy is against the bulk semiconductor and the strained contact, whose strain energy is the learned potential's, at the chemical potentials given, which are in the middle of any range that is left free, and against the pure element for any added atoms. That with no reservoir has each cell at the potentials that favour it least, of those that the two crystals allow. A relaxation has settled once its forces are under 0.12 eV/Å and the next step promises under 0.03 eV, or once they are under 0.35 eV/Å and two steps have gained under 0.03 eV.", "check_against_measurements": {"summary": "This method failed its comparison with measurements on such contacts. Against published barriers of 12 compound contacts on Si and Ge, half of them sputtered nitrides and most with one reading, it was 0.30 eV off (root mean square). The difference between two contacts was 0.36 eV off, which is worse than the 0.26 eV of predicting none, and had the right sign in only 7 of 18 pairs that differ by 0.2 eV or more. Three of the nitrides, including the worst miss, had an amorphous layer at the interface, which the calculation lacks, but it fails without them too. SiGe and interface energies are unchecked. So these values are this method's, and aren't known to be a real contact's.", "properties": {}}, "notes": ["every interface is clean and at 0 K; the search lets the outer 3 to 4 Å of each crystal mix, which for a reactive metal can take up most or all of the contact, as that may be only 11 Å thick", "the search is short and can miss the lowest arrangement, and the barriers have no image lowering or band bending", "the k-mesh is shifted to leave out the zone's centre, so states at a band's very edge aren't sampled; a negative barrier means that the Fermi level lies in the band, and its size is rough", "VASP supplied the band edges' small steps from the k-mesh to the true extrema, and the spin–orbit shift"], "caution": "Some of these results are doubtful; see the notes after them.", "electron_barrier_eV": 0.36, "hole_barrier_eV": 0.76, "hse06_band_gap_eV": 1.12, "interface_energy_J_per_m2": -0.82, "interface_energy_with_no_reservoir_J_per_m2": 1.6, "values_are": "means over the cells", "cells_without_a_result": 0, "barrier_standard_error_eV": 0.11, "barrier_standard_error_is": "from the difference between a cell's two interfaces", "chemical_potentials_against_the_elements_eV": {"Si": 0.0, "Ti": -0.62, "Al": -1.86, "C": -0.93}, "cells": [{"contact_face": "(0001)", "contact_strains_percent": [-4.3, -4.3], "area_angstrom2": 89.7, "formula": "C72Al24Si109Ti112", "electron_barrier_eV": 0.28, "hole_barrier_eV": 0.83, "interface_energy_J_per_m2": -0.76, "rough_electron_barriers_at_the_semiconductors_upper_and_lower_faces_from_the_field_in_its_middle_eV": [0.5, 0.07], "depth_of_the_deepest_atom_whose_bonding_differs_from_the_bulks_angstrom": 3.9, "k_mesh": [4, 4, 1], "largest_force_eV_per_angstrom": 0.172, "relaxation_settled": true, "thickest_mixed_layer_angstrom": 0.9, "contact_atoms": 208, "contact_atoms_over_3.6_angstrom_from_the_semiconductors": 165, "structure_from_the_learned_potential": {"lattice_angstrom": [[-1.923, 9.993, 0.0], [-7.693, -6.662, 0.0], [-1.822, -0.428, 50.531]], "species": ["Ti", "Ti", "Ti", "Ti", "Ti", "Ti", "Ti", "Ti", "Ti", "Ti", "Ti", "Ti", "C", "C", "C", "C", "C", "C", "C", "C", "C", "C", "C", "C", "Ti", "Ti", "Ti", "Ti", "Ti", "Ti", "Ti", "Ti", "Ti", "Ti", "Ti", "Ti", "Si", "Si", "Si", "Si", "Si", "Si", "Si", "Si", "Si", "Si", "Ti", "Ti", "Si", "Si", "Si", "Si", "Si", "Si", "Si", "Si", "Si", "Si", "Si", "Si", "Si", "Si", "Si", "Si", "Si", "Si", "Si", "Si", "Si", "Si", "Si", "Si", "Si", "Si", "Si", "Si", "Si", "Si", "Si", "Si", "Si", "Si", "Si", "Si", "Si", "Si", "Si", "Si", "Si", "Si", "Si", "Si", "Si", "Si", "Si", "Si", "Si", "Si", "Si", "Si", "Si", "Si", "Si", "Si", "Si", "Si", "Si", "Si", "Si", "Si", "Si", "Si", "Si", "Si", "Si", "Si", "Si", "Si", "Si", "Si", "Si", "Si", "Si", "Si", "Si", "Si", "Si", "Si", "Si", "Si", "Si", "Si", "Si", "Si", "Si", "Si", "Si", "Si", "Si", "Ti", "Ti", "Si", "Si", "Si", "Si", "Si", "Si", "Si", "Si", "Ti", "Ti", "Ti", "Ti", "Ti", "Ti", "Ti", "Ti", "Ti", "Ti", "Ti", "Ti", "C", "C", "C", "C", "C", "C", "C", "C", "C", "C", "C", "C", "Ti", "Ti", "Ti", "Ti", "Ti", "Ti", "Ti", "Ti", "Ti", "Ti", "Ti", "Ti", "C", "C", "C", "C", "C", "C", "C", "C", "C", "C", "C", "C", "Ti", "Ti", "Ti", "Ti", "Ti", "Ti", "Ti", "Ti", "Ti", "Ti", "Ti", "Ti", "Al", "Al", "Al", "Al", "Al", "Al", "Al", "Al", "Al", "Al", "Al", "Al", "Ti", "Ti", "Ti", "Ti", "Ti", "Ti", "Ti", "Ti", "Ti", "Ti", "Ti", "Ti", "C", "C", "C", "C", "C", "C", "C", "C", "C", "C", "C", "C", "Ti", "Ti", "Ti", "Ti", "Ti", "Ti", "Ti", "Ti", "Ti", "Ti", "Ti", "Ti", "C", "C", "C", "C", "C", "C", "C", "C", "C", "C", "C", "C", "Ti", "Ti", "Ti", "Ti", "Ti", "Ti", "Ti", "Ti", "Ti", "Ti", "Ti", "Ti", "Al", "Al", "Al", "Al", "Al", "Al", "Al", "Al", "Al", "Al", "Al", "Al", "Ti", "Ti", "Ti", "Ti", "Ti", "Ti", "Ti", "Ti", "Ti", "Ti", "Ti", "Ti", "C", "C", "C", "C", "C", "C", "C", "C", "C", "C", "C", "C"], "cartesian_positions_angstrom": [[-7.259, 1.522, -15.291], [-3.408, 4.852, -15.292], [-4.368, 2.062, -15.29], [-2.463, 7.625, -15.289], [-8.215, -1.256, -15.282], [-5.327, -0.702, -15.276], [-6.305, 4.292, -15.273], [-3.416, -2.937, -15.27], [-1.465, 2.631, -15.269], [-7.261, -6.242, -15.264], [-2.452, -0.148, -15.264], [-6.299, -3.484, -15.25], [-8.575, 0.416, -13.986], [-4.696, 3.743, -13.99], [-3.739, 6.481, -13.985], [-1.774, 4.317, -13.978], [-7.585, 3.179, -13.959], [-0.867, -0.698, -13.962], [-6.617, -1.804, -13.957], [-5.632, 0.951, -13.96], [-4.704, -4.051, -13.943], [-3.717, -1.263, -13.948], [-2.77, 1.501, -13.947], [-7.559, -4.569, -13.898], [-3.068, 3.198, -12.938], [-6.98, -0.098, -12.859], [-8.89, 2.079, -12.851], [-5.012, -2.362, -12.847], [-5.956, 2.607, -12.84], [-4.045, 8.115, -12.818], [-1.156, 0.996, -12.792], [-5.056, 5.383, -12.783], [-2.137, 5.956, -12.786], [-5.968, -5.179, -12.723], [-7.881, -2.876, -12.727], [-4.043, 0.366, -12.706], [-4.195, 2.55, -10.836], [-5.825, -0.934, -10.82], [-7.33, 1.698, -10.806], [-1.922, -0.378, -10.798], [-3.794, 6.152, -10.769], [-5.85, -3.5, -10.686], [-8.282, -1.092, -10.689], [-9.175, 3.605, -10.683], [-1.782, 3.216, -10.679], [-6.211, 3.914, -10.594], [-3.632, -2.128, -10.099], [-1.982, 7.723, -10.058], [-4.008, 0.421, -10.043], [-7.702, -0.055, -8.477], [-3.811, 6.58, -8.348], [-9.562, 3.365, -8.33], [-5.819, -3.37, -8.321], [-1.869, 3.285, -8.306], [-5.782, 3.412, -8.305], [-3.865, 0.006, -7.849], [-1.889, 7.756, -7.49], [-5.882, 1.157, -7.477], [-3.804, 4.394, -7.487], [-7.699, -2.207, -7.468], [-3.85, -2.311, -7.466], [-1.854, 1.104, -7.428], [-7.678, 4.443, -7.419], [-7.693, -2.221, -5.104], [-1.923, 7.773, -5.104], [-5.77, 1.11, -5.104], [-7.693, 4.442, -5.104], [-1.923, 1.11, -5.104], [-3.846, 4.442, -5.104], [-3.846, -2.221, -5.104], [-5.77, -1.11, -4.318], [-7.693, 2.221, -4.318], [-3.846, 2.221, -4.318], [-5.77, 5.552, -4.318], [-7.693, -4.442, -4.318], [-1.923, 5.552, -4.318], [-1.923, -1.11, -4.318], [-5.77, -1.11, -1.963], [-7.693, 2.221, -1.963], [-3.846, 2.221, -1.963], [-5.77, 5.552, -1.963], [-7.693, -4.442, -1.963], [-1.923, 5.552, -1.963], [-1.923, -1.11, -1.963], [-3.846, 0.0, -1.178], [-5.77, 3.331, -1.178], [-1.923, 3.331, -1.178], [-3.846, 6.662, -1.178], [-5.77, -3.331, -1.178], [-7.693, 0.0, -1.178], [-1.923, 9.993, -1.178], [-3.846, 0.0, 1.178], [-5.77, 3.331, 1.178], [-1.923, 3.331, 1.178], [-3.846, 6.662, 1.178], [-5.77, -3.331, 1.178], [-7.693, 0.0, 1.178], [-1.923, 9.993, 1.178], [-1.923, 1.11, 1.963], [-3.846, 4.442, 1.963], [-7.693, -2.221, 1.963], [-1.923, 7.773, 1.963], [-3.846, -2.221, 1.963], [-5.77, 1.11, 1.963], [-7.693, 4.442, 1.963], [-1.923, 1.11, 4.318], [-3.846, 4.442, 4.318], [-7.693, -2.221, 4.318], [-1.923, 7.773, 4.318], [-3.846, -2.221, 4.318], [-5.77, 1.11, 4.318], [-7.693, 4.442, 4.318], [-7.693, -4.442, 5.104], [-1.923, 5.552, 5.104], [-5.77, -1.11, 5.104], [-7.693, 2.221, 5.104], [-1.923, -1.11, 5.104], [-3.846, 2.221, 5.104], [-5.77, 5.552, 5.104], [-7.694, 2.232, 7.404], [-5.749, -1.111, 7.453], [-5.738, 5.572, 7.447], [-7.734, -4.409, 7.471], [-1.975, -1.133, 7.471], [-3.771, 2.25, 7.535], [-1.924, 5.522, 7.5], [-0.029, -0.018, 8.121], [-5.779, 3.344, 8.143], [-7.68, 0.017, 8.136], [-5.77, -3.36, 8.17], [-3.87, 0.017, 8.32], [-3.835, 6.657, 8.336], [-1.864, 3.37, 8.542], [-2.023, 9.763, 10.424], [-6.086, 3.374, 10.437], [-7.649, 0.009, 10.45], [-5.81, -3.529, 10.502], [-4.077, -0.092, 10.717], [-3.948, 6.73, 10.756], [-0.608, 2.454, 10.981], [-2.02, 4.846, 11.009], [-5.923, 1.292, 11.469], [-7.991, 4.246, 11.504], [-4.102, -2.329, 11.497], [-1.795, 7.664, 11.521], [-7.175, -1.95, 11.632], [-1.989, 0.347, 11.66], [-4.584, 4.615, 11.657], [-3.016, 2.584, 11.769], [-6.477, 3.332, 13.591], [-9.428, 2.782, 13.587], [-7.49, 0.494, 13.585], [-4.546, 1.12, 13.71], [-2.681, 6.61, 13.725], [-6.535, -4.438, 13.722], [-2.701, -1.128, 13.738], [-5.535, 6.113, 13.748], [-8.473, -2.297, 13.758], [-5.543, -1.705, 13.77], [-1.709, 1.676, 13.818], [-3.589, 3.883, 13.86], [-7.795, 2.196, 14.709], [-2.988, 8.314, 14.803], [-6.83, 4.975, 14.806], [-5.883, -0.015, 14.805], [-8.764, -0.578, 14.819], [-7.768, -5.576, 14.846], [-4.919, 2.75, 14.847], [-2.987, 0.526, 14.895], [-6.836, -2.794, 14.89], [-3.956, 5.557, 14.919], [-3.952, -2.24, 14.925], [-2.014, 3.308, 14.981], [-9.068, 1.105, 16.124], [-6.21, 1.645, 16.124], [-8.101, 3.847, 16.128], [-7.161, -1.117, 16.169], [-1.368, -0.025, 16.176], [-5.244, 4.418, 16.184], [-4.282, -0.568, 16.19], [-4.266, 7.215, 16.196], [-5.227, -3.358, 16.194], [-2.34, 4.995, 16.218], [-8.098, -3.914, 16.217], [-3.319, 2.193, 16.222], [-5.556, -1.686, 17.507], [-6.515, 3.305, 17.481], [-7.478, 0.54, 17.476], [-8.43, -2.238, 17.518], [-1.702, 1.64, 17.52], [-6.503, -4.475, 17.504], [-9.389, 2.754, 17.477], [-2.659, 6.656, 17.504], [-3.631, 3.87, 17.522], [-4.604, 1.091, 17.505], [-2.666, -1.122, 17.51], [-5.548, 6.088, 17.511], [-6.829, -2.8, 18.64], [-7.794, 2.2, 18.609], [-8.752, -0.566, 18.631], [-2.023, 3.312, 18.65], [-2.992, 0.538, 18.642], [-7.787, -5.58, 18.631], [-2.98, 8.317, 18.627], [-3.945, 5.541, 18.642], [-4.918, 2.757, 18.634], [-5.881, -0.017, 18.625], [-3.949, -2.237, 18.639], [-6.83, 4.97, 18.629], [-7.154, -1.125, 20.949], [-8.114, 3.867, 20.946], [-9.075, 1.099, 20.946], [-2.344, 4.986, 20.952], [-3.311, 2.206, 20.953], [-8.113, -3.905, 20.952], [-1.383, -0.015, 20.949], [-4.267, 7.207, 20.95], [-5.231, 4.427, 20.95], [-6.197, 1.651, 20.946], [-4.274, -0.569, 20.95], [-5.229, -3.349, 20.95], [-6.831, -2.794, 23.265], [-7.793, 2.203, 23.266], [-8.754, -0.572, 23.265], [-2.023, 3.314, 23.264], [-2.986, 0.538, 23.265], [-7.793, -5.57, 23.265], [-2.985, 8.311, 23.266], [-3.947, 5.535, 23.265], [-4.909, 2.758, 23.265], [-5.871, -0.017, 23.266], [-3.947, -2.238, 23.265], [-6.832, 4.979, 23.266], [-5.549, -1.685, 24.391], [-6.511, 3.312, 24.392], [-7.472, 0.536, 24.392], [-8.434, -2.24, 24.391], [-1.703, 1.646, 24.391], [-6.511, -4.461, 24.391], [-9.395, 2.756, 24.392], [-2.664, 6.643, 24.392], [-3.626, 3.867, 24.391], [-4.588, 1.091, 24.391], [-2.664, -1.13, 24.391], [-5.549, 6.088, 24.391], [-7.152, -1.128, 25.717], [-8.114, 3.869, 25.717], [-9.076, 1.093, 25.717], [-2.344, 4.979, 25.716], [-3.306, 2.203, 25.716], [-8.114, -3.904, 25.716], [-1.383, -0.018, 25.717], [-4.268, 7.2, 25.717], [-5.229, 4.424, 25.717], [-6.191, 1.648, 25.717], [-4.268, -0.573, 25.716], [-5.229, -3.349, 25.717], [-6.831, -2.794, 27.039], [-7.792, 2.202, 27.04], [-8.754, -0.574, 27.039], [-2.022, 3.313, 27.039], [-2.984, 0.537, 27.039], [-7.792, -5.57, 27.039], [-2.984, 8.309, 27.039], [-3.946, 5.533, 27.039], [-4.907, 2.758, 27.039], [-5.869, -0.018, 27.039], [-3.946, -2.239, 27.039], [-6.83, 4.978, 27.039], [-5.548, -1.684, 28.169], [-6.51, 3.313, 28.169], [-7.472, 0.537, 28.17], [-8.433, -2.239, 28.169], [-1.702, 1.648, 28.169], [-6.51, -4.46, 28.169], [-9.395, 2.758, 28.169], [-2.664, 6.644, 28.169], [-3.625, 3.868, 28.169], [-4.586, 1.092, 28.169], [-2.664, -1.128, 28.169], [-5.548, 6.089, 28.17], [-7.155, -1.131, 30.484], [-8.117, 3.868, 30.486], [-9.078, 1.093, 30.484], [-2.345, 4.977, 30.485], [-3.306, 2.2, 30.485], [-8.117, -3.906, 30.487], [-1.386, -0.019, 30.487], [-4.27, 7.2, 30.485], [-5.231, 4.421, 30.484], [-6.191, 1.646, 30.484], [-4.269, -0.576, 30.485], [-5.234, -3.351, 30.485], [-5.557, -1.691, 32.801], [-6.514, 3.306, 32.798], [-7.476, 0.532, 32.794], [-8.438, -2.245, 32.802], [-1.707, 1.643, 32.807], [-6.519, -4.466, 32.804], [-9.404, 2.755, 32.802], [-2.669, 6.642, 32.796], [-3.627, 3.862, 32.798], [-4.588, 1.085, 32.8], [-2.671, -1.132, 32.803], [-5.557, 6.083, 32.794], [-6.837, -2.802, 33.934], [-7.798, 2.197, 33.925], [-8.755, -0.576, 33.924], [-2.024, 3.308, 33.935], [-2.988, 0.533, 33.938], [-7.801, -5.573, 33.938], [-2.992, 8.309, 33.931], [-3.951, 5.532, 33.918], [-4.905, 2.749, 33.924], [-5.872, -0.026, 33.926], [-3.957, -2.245, 33.926], [-6.838, 4.971, 33.926]]}, "structure_relaxed_in_r2scan": {"lattice_angstrom": [[-1.923, 9.993, 0.0], [-7.693, -6.662, 0.0], [-1.822, -0.441, 50.443]], "species": ["Ti", "Ti", "Ti", "Ti", "Ti", "Ti", "Ti", "Ti", "Ti", "Ti", "Ti", "Ti", "C", "C", "C", "C", "C", "C", "C", "C", "C", "C", "C", "C", "Ti", "Ti", "Ti", "Ti", "Ti", "Ti", "Ti", "Ti", "Ti", "Ti", "Ti", "Ti", "Si", "Si", "Si", "Si", "Si", "Si", "Si", "Si", "Si", "Si", "Ti", "Ti", "Si", "Si", "Si", "Si", "Si", "Si", "Si", "Si", "Si", "Si", "Si", "Si", "Si", "Si", "Si", "Si", "Si", "Si", "Si", "Si", "Si", "Si", "Si", "Si", "Si", "Si", "Si", "Si", "Si", "Si", "Si", "Si", "Si", "Si", "Si", "Si", "Si", "Si", "Si", "Si", "Si", "Si", "Si", "Si", "Si", "Si", "Si", "Si", "Si", "Si", "Si", "Si", "Si", "Si", "Si", "Si", "Si", "Si", "Si", "Si", "Si", "Si", "Si", "Si", "Si", "Si", "Si", "Si", "Si", "Si", "Si", "Si", "Si", "Si", "Si", "Si", "Si", "Si", "Si", "Si", "Si", "Si", "Si", "Si", "Si", "Si", "Si", "Si", "Si", "Si", "Si", "Ti", "Ti", "Si", "Si", "Si", "Si", "Si", "Si", "Si", "Si", "Ti", "Ti", "Ti", "Ti", "Ti", "Ti", "Ti", "Ti", "Ti", "Ti", "Ti", "Ti", "C", "C", "C", "C", "C", "C", "C", "C", "C", "C", "C", "C", "Ti", "Ti", "Ti", "Ti", "Ti", "Ti", "Ti", "Ti", "Ti", "Ti", "Ti", "Ti", "C", "C", "C", "C", "C", "C", "C", "C", "C", "C", "C", "C", "Ti", "Ti", "Ti", "Ti", "Ti", "Ti", "Ti", "Ti", "Ti", "Ti", "Ti", "Ti", "Al", "Al", "Al", "Al", "Al", "Al", "Al", "Al", "Al", "Al", "Al", "Al", "Ti", "Ti", "Ti", "Ti", "Ti", "Ti", "Ti", "Ti", "Ti", "Ti", "Ti", "Ti", "C", "C", "C", "C", "C", "C", "C", "C", "C", "C", "C", "C", "Ti", "Ti", "Ti", "Ti", "Ti", "Ti", "Ti", "Ti", "Ti", "Ti", "Ti", "Ti", "C", "C", "C", "C", "C", "C", "C", "C", "C", "C", "C", "C", "Ti", "Ti", "Ti", "Ti", "Ti", "Ti", "Ti", "Ti", "Ti", "Ti", "Ti", "Ti", "Al", "Al", "Al", "Al", "Al", "Al", "Al", "Al", "Al", "Al", "Al", "Al", "Ti", "Ti", "Ti", "Ti", "Ti", "Ti", "Ti", "Ti", "Ti", "Ti", "Ti", "Ti", "C", "C", "C", "C", "C", "C", "C", "C", "C", "C", "C", "C"], "cartesian_positions_angstrom": [[-7.252, 1.539, -15.248], [-3.394, 4.862, -15.257], [-4.356, 2.077, -15.246], [-2.454, 7.636, -15.24], [-8.212, -1.244, -15.239], [-5.328, -0.688, -15.233], [-6.297, 4.301, -15.242], [-3.407, -2.917, -15.239], [-1.462, 2.644, -15.233], [-7.251, -6.231, -15.227], [-2.442, -0.134, -15.223], [-6.287, -3.468, -15.22], [-8.562, 0.435, -13.958], [-4.68, 3.751, -13.965], [-3.726, 6.499, -13.955], [-1.772, 4.325, -13.946], [-7.575, 3.199, -13.937], [-0.857, -0.682, -13.943], [-6.608, -1.79, -13.947], [-5.629, 0.967, -13.934], [-4.695, -4.039, -13.925], [-3.716, -1.253, -13.928], [-2.758, 1.525, -13.923], [-7.555, -4.559, -13.874], [-3.059, 3.209, -12.893], [-6.974, -0.094, -12.841], [-8.885, 2.101, -12.823], [-5.008, -2.357, -12.83], [-5.947, 2.627, -12.829], [-4.036, 8.128, -12.803], [-1.147, 0.999, -12.778], [-5.032, 5.396, -12.814], [-2.124, 5.971, -12.764], [-5.955, -5.159, -12.704], [-7.869, -2.868, -12.715], [-4.034, 0.376, -12.712], [-4.172, 2.527, -10.81], [-5.789, -0.923, -10.849], [-7.322, 1.754, -10.803], [-1.916, -0.371, -10.8], [-3.825, 6.151, -10.764], [-6.009, -3.472, -10.689], [-8.222, -1.04, -10.672], [-9.193, 3.685, -10.69], [-1.713, 3.193, -10.688], [-6.116, 4.013, -10.624], [-3.681, -2.092, -10.062], [-1.986, 7.756, -10.082], [-4.022, 0.422, -10.016], [-7.742, -0.069, -8.44], [-3.826, 6.586, -8.352], [-9.559, 3.356, -8.342], [-5.843, -3.379, -8.322], [-1.884, 3.271, -8.313], [-5.779, 3.401, -8.346], [-3.878, -0.026, -7.818], [-1.918, 7.74, -7.48], [-5.894, 1.139, -7.486], [-3.812, 4.397, -7.494], [-7.715, -2.218, -7.457], [-3.859, -2.338, -7.442], [-1.858, 1.088, -7.436], [-7.672, 4.426, -7.428], [-7.693, -2.221, -5.104], [-1.923, 7.773, -5.104], [-5.77, 1.11, -5.104], [-7.693, 4.442, -5.104], [-1.923, 1.11, -5.104], [-3.846, 4.442, -5.104], [-3.846, -2.221, -5.104], [-5.77, -1.11, -4.318], [-7.693, 2.221, -4.318], [-3.846, 2.221, -4.318], [-5.77, 5.552, -4.318], [-7.693, -4.442, -4.318], [-1.923, 5.552, -4.318], [-1.923, -1.11, -4.318], [-5.77, -1.11, -1.963], [-7.693, 2.221, -1.963], [-3.846, 2.221, -1.963], [-5.77, 5.552, -1.963], [-7.693, -4.442, -1.963], [-1.923, 5.552, -1.963], [-1.923, -1.11, -1.963], [-3.846, 0.0, -1.178], [-5.77, 3.331, -1.178], [-1.923, 3.331, -1.178], [-3.846, 6.662, -1.178], [-5.77, -3.331, -1.178], [-7.693, 0.0, -1.178], [-1.923, 9.993, -1.178], [-3.846, 0.0, 1.178], [-5.77, 3.331, 1.178], [-1.923, 3.331, 1.178], [-3.846, 6.662, 1.178], [-5.77, -3.331, 1.178], [-7.693, 0.0, 1.178], [-1.923, 9.993, 1.178], [-1.923, 1.11, 1.963], [-3.846, 4.442, 1.963], [-7.693, -2.221, 1.963], [-1.923, 7.773, 1.963], [-3.846, -2.221, 1.963], [-5.77, 1.11, 1.963], [-7.693, 4.442, 1.963], [-1.923, 1.11, 4.318], [-3.846, 4.442, 4.318], [-7.693, -2.221, 4.318], [-1.923, 7.773, 4.318], [-3.846, -2.221, 4.318], [-5.77, 1.11, 4.318], [-7.693, 4.442, 4.318], [-7.693, -4.442, 5.104], [-1.923, 5.552, 5.104], [-5.77, -1.11, 5.104], [-7.693, 2.221, 5.104], [-1.923, -1.11, 5.104], [-3.846, 2.221, 5.104], [-5.77, 5.552, 5.104], [-7.683, 2.229, 7.401], [-5.73, -1.1, 7.457], [-5.727, 5.565, 7.454], [-7.729, -4.418, 7.451], [-1.958, -1.141, 7.484], [-3.756, 2.253, 7.549], [-1.903, 5.506, 7.484], [-0.008, -0.017, 8.124], [-5.772, 3.336, 8.159], [-7.67, 0.017, 8.136], [-5.766, -3.359, 8.149], [-3.849, 0.016, 8.35], [-3.805, 6.636, 8.35], [-1.833, 3.362, 8.519], [-2.072, 9.79, 10.433], [-6.128, 3.375, 10.451], [-7.692, 0.015, 10.448], [-5.864, -3.51, 10.474], [-4.092, -0.159, 10.772], [-3.967, 6.718, 10.796], [-0.589, 2.46, 11.079], [-2.045, 4.897, 10.942], [-5.958, 1.264, 11.485], [-8.017, 4.276, 11.528], [-4.129, -2.402, 11.539], [-1.844, 7.694, 11.541], [-7.202, -1.936, 11.666], [-2.039, 0.373, 11.739], [-4.589, 4.59, 11.682], [-2.952, 2.657, 11.834], [-6.491, 3.338, 13.67], [-9.432, 2.796, 13.673], [-7.498, 0.505, 13.661], [-4.543, 1.113, 13.737], [-2.694, 6.63, 13.773], [-6.544, -4.437, 13.777], [-2.713, -1.122, 13.792], [-5.537, 6.116, 13.799], [-8.484, -2.293, 13.777], [-5.552, -1.69, 13.805], [-1.715, 1.667, 13.883], [-3.611, 3.889, 13.898], [-7.801, 2.201, 14.777], [-2.995, 8.327, 14.854], [-6.827, 4.979, 14.856], [-5.886, -0.007, 14.849], [-8.771, -0.572, 14.856], [-7.776, -5.568, 14.904], [-4.922, 2.749, 14.883], [-2.997, 0.534, 14.948], [-6.841, -2.783, 14.916], [-3.96, 5.563, 14.951], [-3.96, -2.234, 14.952], [-2.026, 3.316, 14.999], [-9.077, 1.108, 16.157], [-6.212, 1.649, 16.151], [-8.108, 3.859, 16.165], [-7.166, -1.117, 16.187], [-1.383, -0.023, 16.21], [-5.244, 4.426, 16.213], [-4.287, -0.56, 16.209], [-4.271, 7.216, 16.218], [-5.239, -3.353, 16.21], [-2.346, 4.998, 16.231], [-8.111, -3.902, 16.233], [-3.321, 2.201, 16.245], [-5.564, -1.679, 17.522], [-6.52, 3.311, 17.497], [-7.484, 0.546, 17.486], [-8.437, -2.23, 17.526], [-1.709, 1.649, 17.538], [-6.512, -4.467, 17.52], [-9.396, 2.759, 17.494], [-2.666, 6.662, 17.518], [-3.638, 3.876, 17.536], [-4.61, 1.096, 17.52], [-2.676, -1.118, 17.528], [-5.556, 6.095, 17.525], [-6.836, -2.796, 18.64], [-7.796, 2.205, 18.613], [-8.754, -0.56, 18.63], [-2.027, 3.319, 18.652], [-2.995, 0.541, 18.648], [-7.791, -5.577, 18.635], [-2.982, 8.32, 18.633], [-3.947, 5.545, 18.645], [-4.922, 2.761, 18.637], [-5.887, -0.01, 18.625], [-3.954, -2.234, 18.64], [-6.835, 4.974, 18.632], [-7.154, -1.128, 20.955], [-8.11, 3.863, 20.953], [-9.071, 1.095, 20.951], [-2.34, 4.985, 20.958], [-3.31, 2.207, 20.96], [-8.111, -3.909, 20.958], [-1.383, -0.016, 20.957], [-4.264, 7.205, 20.957], [-5.23, 4.426, 20.956], [-6.194, 1.647, 20.953], [-4.275, -0.573, 20.956], [-5.227, -3.354, 20.956], [-6.83, -2.794, 23.275], [-7.791, 2.202, 23.275], [-8.753, -0.573, 23.275], [-2.021, 3.313, 23.275], [-2.984, 0.537, 23.274], [-7.792, -5.571, 23.275], [-2.983, 8.31, 23.275], [-3.945, 5.534, 23.274], [-4.908, 2.758, 23.276], [-5.869, -0.018, 23.275], [-3.945, -2.24, 23.275], [-6.83, 4.979, 23.275], [-5.552, -1.682, 24.394], [-6.514, 3.314, 24.394], [-7.475, 0.538, 24.394], [-8.437, -2.237, 24.393], [-1.706, 1.649, 24.394], [-6.514, -4.458, 24.393], [-9.398, 2.759, 24.394], [-2.667, 6.645, 24.394], [-3.629, 3.869, 24.393], [-4.59, 1.093, 24.394], [-2.667, -1.128, 24.393], [-5.552, 6.09, 24.394], [-7.154, -1.128, 25.705], [-8.116, 3.869, 25.704], [-9.077, 1.093, 25.705], [-2.346, 4.98, 25.704], [-3.308, 2.203, 25.704], [-8.115, -3.904, 25.704], [-1.385, -0.018, 25.704], [-4.269, 7.2, 25.704], [-5.231, 4.424, 25.704], [-6.192, 1.648, 25.705], [-4.269, -0.573, 25.704], [-5.231, -3.348, 25.705], [-6.832, -2.794, 27.016], [-7.794, 2.203, 27.017], [-8.756, -0.573, 27.016], [-2.025, 3.313, 27.016], [-2.986, 0.537, 27.016], [-7.794, -5.569, 27.016], [-2.986, 8.31, 27.016], [-3.948, 5.534, 27.016], [-4.909, 2.758, 27.016], [-5.871, -0.018, 27.016], [-3.948, -2.238, 27.017], [-6.832, 4.979, 27.016], [-5.555, -1.682, 28.135], [-6.516, 3.315, 28.134], [-7.478, 0.539, 28.135], [-8.44, -2.237, 28.134], [-1.708, 1.649, 28.135], [-6.516, -4.458, 28.134], [-9.401, 2.76, 28.135], [-2.67, 6.646, 28.135], [-3.631, 3.87, 28.134], [-4.592, 1.093, 28.135], [-2.67, -1.126, 28.134], [-5.555, 6.09, 28.135], [-7.158, -1.128, 30.453], [-8.116, 3.871, 30.453], [-9.081, 1.097, 30.454], [-2.346, 4.977, 30.453], [-3.307, 2.204, 30.454], [-8.119, -3.907, 30.454], [-1.388, -0.014, 30.454], [-4.273, 7.202, 30.453], [-5.232, 4.424, 30.452], [-6.192, 1.649, 30.452], [-4.273, -0.572, 30.455], [-5.237, -3.351, 30.454], [-5.55, -1.684, 32.771], [-6.506, 3.311, 32.761], [-7.47, 0.54, 32.766], [-8.435, -2.244, 32.768], [-1.698, 1.648, 32.77], [-6.511, -4.464, 32.769], [-9.396, 2.761, 32.766], [-2.666, 6.646, 32.767], [-3.62, 3.866, 32.762], [-4.581, 1.093, 32.768], [-2.666, -1.124, 32.772], [-5.552, 6.086, 32.759], [-6.829, -2.798, 33.892], [-7.788, 2.2, 33.886], [-8.747, -0.574, 33.88], [-2.016, 3.313, 33.897], [-2.981, 0.536, 33.899], [-7.793, -5.57, 33.899], [-2.985, 8.313, 33.89], [-3.941, 5.534, 33.881], [-4.898, 2.751, 33.888], [-5.864, -0.022, 33.891], [-3.947, -2.242, 33.884], [-6.828, 4.974, 33.886]]}}, {"contact_face": "(0001)", "contact_strains_percent": [-5.3, -5.3], "area_angstrom2": 51.3, "formula": "C42Al14Si60Ti65", "electron_barrier_eV": 0.43, "hole_barrier_eV": 0.69, "interface_energy_J_per_m2": -0.89, "depth_of_the_deepest_atom_whose_bonding_differs_from_the_bulks_angstrom": 3.9, "k_mesh": [4, 4, 1], "largest_force_eV_per_angstrom": 0.046, "relaxation_settled": true, "thickest_mixed_layer_angstrom": 0.5, "contact_atoms": 121, "contact_atoms_over_3.6_angstrom_from_the_semiconductors": 95, "structure_from_the_learned_potential": {"lattice_angstrom": [[7.693, 0.0, 0.0], [-3.846, 6.662, 0.0], [-1.663, 2.535, 49.399]], "species": ["Ti", "Ti", "Ti", "Ti", "Ti", "Ti", "Ti", "C", "C", "C", "C", "C", "C", "C", "Ti", "Ti", "Ti", "Ti", "Ti", "Ti", "Ti", "Si", "Si", "Si", "Si", "Si", "Si", "Ti", "Si", "Si", "Si", "Si", "Si", "Si", "Si", "Si", "Si", "Si", "Si", "Si", "Si", "Si", "Si", "Si", "Si", "Si", "Si", "Si", "Si", "Si", "Si", "Si", "Si", "Si", "Si", "Si", "Si", "Si", "Si", "Si", "Si", "Si", "Si", "Si", "Si", "Si", "Si", "Si", "Si", "Si", "Si", "Si", "Si", "Si", "Si", "Si", "Ti", "Si", "Si", "Si", "Si", "Si", "Si", "Ti", "Ti", "Ti", "Ti", "Ti", "Ti", "Ti", "C", "C", "C", "C", "C", "C", "C", "Ti", "Ti", "Ti", "Ti", "Ti", "Ti", "Ti", "C", "C", "C", "C", "C", "C", "C", "Ti", "Ti", "Ti", "Ti", "Ti", "Ti", "Ti", "Al", "Al", "Al", "Al", "Al", "Al", "Al", "Ti", "Ti", "Ti", "Ti", "Ti", "Ti", "Ti", "C", "C", "C", "C", "C", "C", "C", "Ti", "Ti", "Ti", "Ti", "Ti", "Ti", "Ti", "C", "C", "C", "C", "C", "C", "C", "Ti", "Ti", "Ti", "Ti", "Ti", "Ti", "Ti", "Al", "Al", "Al", "Al", "Al", "Al", "Al", "Ti", "Ti", "Ti", "Ti", "Ti", "Ti", "Ti", "C", "C", "C", "C", "C", "C", "C"], "cartesian_positions_angstrom": [[0.009, 4.439, -15.138], [-0.54, 1.58, -15.117], [2.759, 5.392, -15.118], [-2.192, 6.344, -15.117], [4.406, 0.642, -15.11], [4.946, 3.483, -15.11], [2.215, 2.529, -15.11], [0.567, 2.842, -13.815], [1.114, 5.719, -13.815], [-1.651, 4.755, -13.814], [-3.836, 6.659, -13.782], [5.503, 1.913, -13.777], [2.769, 0.944, -13.777], [3.298, 3.795, -13.777], [-1.069, 3.183, -12.673], [1.638, 4.133, -12.673], [-0.538, 6.003, -12.672], [6.066, 0.348, -12.617], [4.373, 5.068, -12.616], [1.131, 1.243, -12.616], [3.858, 2.22, -12.539], [2.486, 5.453, -10.547], [-2.114, 6.083, -10.546], [-0.357, 1.777, -10.544], [5.215, 3.532, -10.542], [2.036, 2.745, -10.542], [4.307, 0.385, -10.543], [0.01, 4.44, -10.018], [0.012, 0.005, -8.596], [5.676, 3.341, -8.237], [3.914, 0.087, -8.235], [1.977, 3.239, -8.234], [0.008, 4.444, -7.48], [5.874, 1.106, -7.453], [3.812, 4.53, -7.455], [1.878, 1.031, -7.452], [1.923, 1.11, -5.104], [0.0, 4.442, -5.104], [5.77, 1.11, -5.104], [3.846, 4.442, -5.104], [3.846, 2.221, -4.318], [1.923, 5.552, -4.318], [0.0, 2.221, -4.318], [-1.923, 5.552, -4.318], [3.846, 2.221, -1.963], [1.923, 5.552, -1.963], [0.0, 2.221, -1.963], [-1.923, 5.552, -1.963], [-1.923, 3.331, -1.178], [-3.846, 6.662, -1.178], [1.923, 3.331, -1.178], [0.0, 6.662, -1.178], [-1.923, 3.331, 1.178], [-3.846, 6.662, 1.178], [1.923, 3.331, 1.178], [0.0, 6.662, 1.178], [0.0, 4.442, 1.963], [1.923, 1.11, 1.963], [3.846, 4.442, 1.963], [5.77, 1.11, 1.963], [0.0, 4.442, 4.318], [1.923, 1.11, 4.318], [3.846, 4.442, 4.318], [5.77, 1.11, 4.318], [1.923, 5.552, 5.104], [3.846, 2.221, 5.104], [-1.923, 5.552, 5.104], [0.0, 2.221, 5.104], [3.883, 2.132, 7.453], [-1.875, 5.632, 7.454], [1.819, 5.558, 7.454], [-0.008, 2.219, 7.478], [2.019, 3.321, 8.232], [-1.974, 3.422, 8.234], [3.78, 6.574, 8.235], [3.839, 0.001, 8.604], [-0.002, 2.211, 10.014], [2.481, 3.136, 10.538], [-2.036, 3.914, 10.54], [3.385, 6.27, 10.542], [2.114, 0.584, 10.544], [5.211, 1.196, 10.546], [0.353, 4.873, 10.548], [3.843, 4.438, 12.536], [1.634, 6.308, 12.613], [-1.124, 5.416, 12.613], [3.326, 1.59, 12.613], [6.062, 2.524, 12.669], [1.076, 3.473, 12.67], [0.546, 0.654, 12.671], [4.404, 2.858, 13.773], [-2.762, 5.709, 13.773], [2.198, 4.741, 13.774], [-0.003, 6.657, 13.776], [6.586, 0.934, 13.811], [-0.56, 3.812, 13.811], [1.659, 1.9, 13.812], [-2.208, 4.126, 15.108], [3.293, 6.014, 15.108], [2.753, 3.172, 15.108], [4.94, 1.263, 15.114], [0.546, 5.075, 15.115], [2.198, 0.312, 15.115], [-0.003, 2.217, 15.136], [-1.101, 5.389, 16.44], [1.647, 6.34, 16.44], [3.295, 1.582, 16.44], [1.098, 3.486, 16.443], [0.548, 0.629, 16.444], [6.041, 2.534, 16.444], [3.845, 4.437, 16.442], [-0.551, 3.804, 17.585], [2.197, 4.755, 17.584], [-0.002, 6.658, 17.583], [1.648, 1.9, 17.585], [-2.749, 5.706, 17.584], [6.592, 0.947, 17.585], [4.394, 2.851, 17.584], [0.546, 5.071, 19.907], [3.293, 6.023, 19.907], [4.942, 1.264, 19.907], [2.744, 3.167, 19.907], [2.195, 0.312, 19.907], [-0.004, 2.216, 19.907], [-2.201, 4.119, 19.907], [-0.556, 3.797, 22.231], [2.192, 4.748, 22.231], [-0.006, 6.652, 22.231], [1.642, 1.893, 22.231], [-2.753, 5.7, 22.231], [6.588, 0.942, 22.231], [4.39, 2.845, 22.231], [-1.105, 5.383, 23.368], [1.643, 6.335, 23.368], [3.291, 1.576, 23.368], [1.093, 3.48, 23.368], [0.544, 0.624, 23.368], [6.039, 2.528, 23.368], [3.841, 4.432, 23.368], [0.544, 5.068, 24.698], [3.292, 6.02, 24.698], [4.94, 1.261, 24.698], [2.742, 3.165, 24.698], [2.193, 0.309, 24.698], [-0.005, 2.213, 24.698], [-2.203, 4.116, 24.698], [-0.554, 3.798, 26.026], [2.194, 4.75, 26.026], [-0.004, 6.653, 26.026], [1.644, 1.894, 26.026], [-2.752, 5.702, 26.026], [6.589, 0.943, 26.026], [4.391, 2.846, 26.026], [-1.104, 5.385, 27.167], [1.644, 6.337, 27.166], [3.292, 1.578, 27.167], [1.094, 3.482, 27.166], [0.545, 0.626, 27.167], [6.04, 2.53, 27.166], [3.842, 4.434, 27.166], [0.543, 5.072, 29.491], [3.29, 6.024, 29.491], [4.939, 1.266, 29.491], [2.741, 3.169, 29.491], [2.191, 0.314, 29.491], [-0.007, 2.217, 29.491], [-2.205, 4.12, 29.491], [-1.104, 5.386, 31.813], [1.643, 6.339, 31.814], [3.292, 1.581, 31.813], [1.093, 3.484, 31.814], [0.543, 0.629, 31.813], [6.039, 2.532, 31.815], [3.84, 4.436, 31.814], [-0.554, 3.799, 32.954], [2.193, 4.751, 32.952], [-0.003, 6.654, 32.95], [1.643, 1.898, 32.95], [-2.754, 5.702, 32.95], [6.589, 0.944, 32.954], [4.391, 2.848, 32.954]]}, "structure_relaxed_in_r2scan": {"lattice_angstrom": [[7.693, 0.0, 0.0], [-3.846, 6.662, 0.0], [-1.598, 2.563, 49.345]], "species": ["Ti", "Ti", "Ti", "Ti", "Ti", "Ti", "Ti", "C", "C", "C", "C", "C", "C", "C", "Ti", "Ti", "Ti", "Ti", "Ti", "Ti", "Ti", "Si", "Si", "Si", "Si", "Si", "Si", "Ti", "Si", "Si", "Si", "Si", "Si", "Si", "Si", "Si", "Si", "Si", "Si", "Si", "Si", "Si", "Si", "Si", "Si", "Si", "Si", "Si", "Si", "Si", "Si", "Si", "Si", "Si", "Si", "Si", "Si", "Si", "Si", "Si", "Si", "Si", "Si", "Si", "Si", "Si", "Si", "Si", "Si", "Si", "Si", "Si", "Si", "Si", "Si", "Si", "Ti", "Si", "Si", "Si", "Si", "Si", "Si", "Ti", "Ti", "Ti", "Ti", "Ti", "Ti", "Ti", "C", "C", "C", "C", "C", "C", "C", "Ti", "Ti", "Ti", "Ti", "Ti", "Ti", "Ti", "C", "C", "C", "C", "C", "C", "C", "Ti", "Ti", "Ti", "Ti", "Ti", "Ti", "Ti", "Al", "Al", "Al", "Al", "Al", "Al", "Al", "Ti", "Ti", "Ti", "Ti", "Ti", "Ti", "Ti", "C", "C", "C", "C", "C", "C", "C", "Ti", "Ti", "Ti", "Ti", "Ti", "Ti", "Ti", "C", "C", "C", "C", "C", "C", "C", "Ti", "Ti", "Ti", "Ti", "Ti", "Ti", "Ti", "Al", "Al", "Al", "Al", "Al", "Al", "Al", "Ti", "Ti", "Ti", "Ti", "Ti", "Ti", "Ti", "C", "C", "C", "C", "C", "C", "C"], "cartesian_positions_angstrom": [[-0.045, 4.416, -15.137], [-0.596, 1.557, -15.121], [2.706, 5.368, -15.116], [-2.245, 6.322, -15.119], [4.35, 0.618, -15.108], [4.894, 3.46, -15.113], [2.164, 2.509, -15.111], [0.518, 2.815, -13.832], [1.058, 5.699, -13.822], [-1.706, 4.737, -13.824], [-3.894, 6.639, -13.792], [5.448, 1.889, -13.797], [2.722, 0.929, -13.79], [3.248, 3.772, -13.8], [-1.126, 3.157, -12.719], [1.585, 4.104, -12.707], [-0.601, 5.987, -12.698], [5.998, 0.319, -12.642], [4.322, 5.04, -12.64], [1.086, 1.224, -12.649], [3.813, 2.207, -12.554], [2.475, 5.407, -10.576], [-2.246, 6.107, -10.545], [-0.361, 1.788, -10.577], [5.222, 3.541, -10.593], [2.006, 2.766, -10.58], [4.191, 0.371, -10.578], [-0.015, 4.43, -10.048], [0.041, 0.001, -8.501], [5.686, 3.317, -8.262], [3.884, 0.074, -8.243], [1.99, 3.271, -8.266], [0.012, 4.435, -7.479], [5.848, 1.089, -7.461], [3.837, 4.515, -7.456], [1.883, 1.077, -7.445], [1.923, 1.11, -5.104], [0.0, 4.442, -5.104], [5.77, 1.11, -5.104], [3.846, 4.442, -5.104], [3.846, 2.221, -4.318], [1.923, 5.552, -4.318], [0.0, 2.221, -4.318], [-1.923, 5.552, -4.318], [3.846, 2.221, -1.963], [1.923, 5.552, -1.963], [0.0, 2.221, -1.963], [-1.923, 5.552, -1.963], [-1.923, 3.331, -1.178], [-3.846, 6.662, -1.178], [1.923, 3.331, -1.178], [0.0, 6.662, -1.178], [-1.923, 3.331, 1.178], [-3.846, 6.662, 1.178], [1.923, 3.331, 1.178], [0.0, 6.662, 1.178], [0.0, 4.442, 1.963], [1.923, 1.11, 1.963], [3.846, 4.442, 1.963], [5.77, 1.11, 1.963], [0.0, 4.442, 4.318], [1.923, 1.11, 4.318], [3.846, 4.442, 4.318], [5.77, 1.11, 4.318], [1.923, 5.552, 5.104], [3.846, 2.221, 5.104], [-1.923, 5.552, 5.104], [0.0, 2.221, 5.104], [3.842, 2.144, 7.457], [-1.894, 5.581, 7.447], [1.831, 5.565, 7.463], [-0.026, 2.22, 7.479], [1.99, 3.337, 8.264], [-2.004, 3.386, 8.265], [3.795, 6.579, 8.244], [3.794, -0.004, 8.501], [-0.005, 2.219, 10.049], [2.45, 3.105, 10.597], [-2.03, 3.88, 10.582], [3.481, 6.278, 10.579], [2.225, 0.539, 10.548], [5.196, 1.237, 10.579], [0.34, 4.858, 10.582], [3.856, 4.438, 12.558], [1.671, 6.326, 12.646], [-1.11, 5.421, 12.653], [3.347, 1.605, 12.645], [6.084, 2.541, 12.711], [1.103, 3.488, 12.723], [0.577, 0.658, 12.703], [4.421, 2.873, 13.805], [-2.747, 5.715, 13.795], [2.221, 4.756, 13.802], [0.023, 6.668, 13.796], [6.61, 0.946, 13.827], [-0.543, 3.83, 13.837], [1.681, 1.908, 13.829], [-2.189, 4.136, 15.116], [3.317, 6.027, 15.113], [2.774, 3.184, 15.118], [4.961, 1.277, 15.121], [0.571, 5.087, 15.126], [2.22, 0.322, 15.124], [0.02, 2.228, 15.142], [-1.081, 5.401, 16.441], [1.666, 6.355, 16.444], [3.316, 1.594, 16.439], [1.117, 3.5, 16.447], [0.568, 0.642, 16.443], [6.063, 2.549, 16.449], [3.866, 4.45, 16.445], [-0.537, 3.818, 17.579], [2.214, 4.766, 17.579], [0.017, 6.668, 17.58], [1.666, 1.911, 17.576], [-2.734, 5.718, 17.574], [6.606, 0.954, 17.576], [4.406, 2.86, 17.579], [0.554, 5.073, 19.903], [3.299, 6.023, 19.902], [4.948, 1.265, 19.903], [2.753, 3.168, 19.905], [2.201, 0.314, 19.902], [0.004, 2.219, 19.902], [-2.195, 4.122, 19.902], [-0.544, 3.81, 22.228], [2.204, 4.761, 22.231], [0.006, 6.665, 22.23], [1.654, 1.906, 22.23], [-2.742, 5.713, 22.229], [6.6, 0.954, 22.23], [4.402, 2.858, 22.23], [-1.089, 5.397, 23.36], [1.659, 6.349, 23.36], [3.307, 1.591, 23.36], [1.109, 3.494, 23.36], [0.56, 0.638, 23.36], [6.055, 2.542, 23.36], [3.857, 4.446, 23.361], [0.558, 5.078, 24.678], [3.306, 6.03, 24.677], [4.954, 1.271, 24.677], [2.756, 3.174, 24.677], [2.207, 0.318, 24.677], [0.009, 2.223, 24.677], [-2.189, 4.126, 24.676], [-0.542, 3.806, 25.994], [2.206, 4.758, 25.994], [0.008, 6.662, 25.994], [1.656, 1.903, 25.994], [-2.739, 5.71, 25.994], [6.602, 0.951, 25.994], [4.404, 2.855, 25.994], [-1.086, 5.394, 27.125], [1.661, 6.346, 27.124], [3.309, 1.587, 27.124], [1.112, 3.491, 27.125], [0.562, 0.636, 27.124], [6.057, 2.539, 27.124], [3.859, 4.442, 27.123], [0.567, 5.083, 29.451], [3.312, 6.037, 29.448], [4.963, 1.277, 29.45], [2.766, 3.182, 29.451], [2.214, 0.324, 29.45], [0.017, 2.228, 29.451], [-2.182, 4.132, 29.45], [-1.088, 5.388, 31.772], [1.662, 6.346, 31.773], [3.308, 1.59, 31.776], [1.109, 3.488, 31.777], [0.555, 0.633, 31.775], [6.051, 2.538, 31.772], [3.854, 4.44, 31.773], [-0.543, 3.805, 32.91], [2.202, 4.756, 32.906], [0.006, 6.658, 32.902], [1.654, 1.902, 32.908], [-2.741, 5.706, 32.905], [6.6, 0.95, 32.913], [4.402, 2.851, 32.907]]}}], "notes_on_the_results": {"notes": ["at electron barriers under 0.11 eV the Fermi level is inside r²SCAN's own conduction band, whose electrons may hold the barrier up", "a negative interface energy may mean that the two crystals gain by reacting, or may come from where a free chemical potential was put in its range. The barrier is that of the arrangements found, and another search could give a different one", "the search could add or remove atoms at the chemical potentials given, as if from a reservoir, and the interface energy includes what that gained; had the two crystals been their only source, with pure elements left over, the same cells would give 1.60 J/m², or less if those elements reacted in turn"]}, "run_times": ["structure search with the learned potential PET-MAD, 2 runs (181 to 317 atoms): 1,041 to 1,568 s each on 16 vCPUs (AMD EPYC).", "r²SCAN relaxation in our DFT code (317 atoms): 652 s on 60 vCPUs (AMD EPYC).", "r²SCAN single point in our DFT code (317 atoms): 1,815 s on 60 vCPUs (AMD EPYC).", "r²SCAN relaxation in our DFT code (181 atoms): 257 s on 16 vCPUs (AMD EPYC).", "r²SCAN single point in our DFT code (181 atoms): 212 s on 16 vCPUs (AMD EPYC)."]}